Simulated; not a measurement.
{"film": "amorphous Ga–Zn oxide (Ga:Zn = 1:5)", "defect": "one F in place of an O", "series": "F atoms in place of O in amorphous Ga–Zn oxide (Ga:Zn = 1:5), from site to site", "method": "Plane-wave PAW DFT in our DFT code, at the one k-point (¼, ¼, ¼) and at the film's own fixed lattice. r²SCAN found the structures, with the middle of a smooth cutoff at 330 eV in the searches and then at 540 eV. HSE06, DD-PBE0 and HISS are single points at those structures, at 510 eV. DD-PBE0 has 1/ε∞ = 0.288 of exact exchange, by the film's calculated ε∞, and HISS is a double range-separated hybrid. An even number of electrons was relaxed without spin, and then tested for a lower magnetic state in r²SCAN, but not in the hybrids. \"HSE06, relaxed\" is no single point, but has each structure converged again in HSE06. At each charge DFT relaxed starting structures about the site. Where a first round of those gave a form of the wanted sort, with an even number of electrons, a learned potential proposed more. The lowest form of that sort was taken, which needn't be the lowest in the cell. Where hops were searched, it then settled, step by step, into any lower minimum that it reaches with its charge kept, either over less than 0.2 eV or, if that minimum is no hop away, by a way no higher than its lowest hop. The film wasn't annealed about it. At +1 it's the ion F⁻ at the chosen O's site, or within 2.5 Å of it. At −1, r²SCAN searched for a form that traps two further electrons on metals, of which one lies within 4.2 Å of that site or of the ion. Where there is none, or the level (+1/−1) lies over the conduction edge, it's a shallow donor as far as this search shows, and any such trap is at most metastable. Its starts had the ion at or beside its site, so that form and level are for an ion that has had no time to diffuse away. Parting into a neutral vacancy and a distant ion is often lower, and is estimated apart, where both were calculated. That adds the vacancy's formation energy to that of the added ion that is its cell's lowest in r²SCAN, with no interaction or barrier. Charge 0 wasn't searched, since all three traps of one electron that we tested gave it to the band in a larger cell. A formation energy has the Fermi level at the same method's conduction edge, counts F from ½F₂ and O from ½O₂ at rest, and has Kumagai and Oba's correction for a charge's images. A level (q/q′) is the Fermi level at which those charges' lowest forms tie. Unless they say otherwise, levels are counted from the same method's conduction edge in the perfect cell, with its atoms at rest, so a positive one is in the band. The valence edge is that cell's highest filled level, and a level under it means that the holes would rather be in the band. Two charges' forms may lie at different places, and what is calculated from both then includes the energy of that move. The edges are from a 2×2×2 mesh through Γ. Electrons that spread over more than a quarter of the atoms are the band's, and give no value. Atoms' charges and spins, lengths and harmonic wavenumbers are r²SCAN's, the last with all but the defect's own atoms held. A free energy adds the ideal gases, those atoms' modes and an O₂'s spin states, less the chosen O's three modes for each O of the film that those atoms include or replace, and no other change in the film's vibrations or edges. To see whether the glass itself had relaxed, each of r²SCAN's forms was undone and relaxed, which can miss a gain. A form one hop away wasn't, and may include one. It's the end of a hop that was recorded, and others may end lower. In, Ga and Zn count as bonded to O, F or N within 2.65, 2.35 and 2.5 Å, and to Cl within 0.35 more. Two anions are bonded within 2.1 Å, or 2.3 with Cl. A metal's count of O leaves out an added O₂. Its bond to O is broken or made if it passes that length by 0.15 Å on both sides. Coordinates are in Å from the middle of the defect's anions, or from the O that has most of a lone hole, as are a form's distances to the chosen site and to other forms. The film's change leaves out any atom that is added or taken out, with its bonds.", "film's_making": "The film is modelled by 7 cubic, periodic and stoichiometric cells of 150 atoms, with no surface and no hydrogen of their own. A learned potential cooled each from a melt, at 30 K/ps from 1,900 to 700 K, at no pressure. Most compositions were cooled more slowly, but those like this one then tend to crystallise. 1 more of this film's cells was dropped for beginning to crystallise. r²SCAN relaxed the cells to zero pressure, though a cube keeps a shear stress of about 1 GPa, and aged them: it put a vacancy (neutral, and +2) or a proton at each O, or a hydride beside each metal atom, relaxed, undid that and relaxed again, and kept any form that was over 0.04 eV lower with no O–O or metal–metal bond. A wider search can still find lower ones. A sputtered or ALD film isn't made so, and its structure may differ.", "known_errors": "At 30 sites of ten such defects in three compositions, r²SCAN's search was repeated with up to twice the starts and other random shakes. Of their 55 forms, 51 kept their energy within 0.05 eV. The other four differed by 0.3 to 0.5 eV (20 to 35% of r²SCAN's mean gap), two each way, so a search can miss a lower form. The two that fell were among the five traps beside F or Cl, so the level (+1/−1) may well be too high, there by 0.15 eV. In cells four times as large, relaxed again in r²SCAN at the lower cutoff and with no new search, 55 formation energies moved by 0.13 eV, and 39 levels by 0.12 (root mean squares; both about 9% of that gap). Those of charged added O, of two holes and of two trapped electrons moved by up to 0.5. At the same structures, 16 r²SCAN levels differed in VASP by 0.04 eV, and 47 formation energies by 0.08 (root mean squares; 3 and 6% of that gap). From each method's conduction edge, 27 two-electron levels of added O, and of N, F or Cl in an O's place, lay on average 0.60 eV higher in r²SCAN than in the RPA with G₀W₀'s edge, and 0.42 higher in HSE06 (20 and 14% of G₀W₀'s gap). DD-PBE0's and HISS's differed from the RPA's by 2 and 4% of it (root mean squares).", "lab_check": "No energy or level of this defect in an amorphous film was compared with a measurement, so those and their trends with composition are unchecked. In crystals, the enthalpies of making ZnF₂ and GaF₃ from their metals' oxides and F₂, with O₂ given off, were compared with measured ones, at 298 K and with r²SCAN's harmonic modes. HSE06's were 2.5% off (0.05 eV for each F; a root mean square), within our bar of 0.2 eV, r²SCAN's and DD-PBE0's 3%, and HISS's 6%. In crystalline In₂O₃ and ZnO, r²SCAN's search found no form that traps further electrons. That agrees with measured films of In₂O₃ and (Mg,Zn)O, in which F is a shallow donor, though most of their F gives no carrier. HSE06's gap of amorphous InGaZnO₄ is 21% under measured ones, and DD-PBE0's and HISS's are 8 to 9% over.", "cell": {"atoms": "Ga12 Zn60 O78", "side_Å": 12.24, "film's_density_g/cm³": 5.27}, "site": "cell 6, site 91 (GaZn2), an O that was chosen at random, apart from its cell's others", "that_O_in_the_perfect_film": {"its_metals_(and_how_many_O_each_has)": "Zn at 1.88 Å (4 O), Zn at 1.90 Å (4 O), Ga at 1.98 Å (5 O)", "Bader_charge_e": -1.3, "electron's_potential_energy_over_the_mean_at_O_eV": 0.52, "atoms_within_3.5_Å_of_it_xyz": "O 0.00 0.00 0.00; Zn 1.13 -0.34 -1.47; Zn -1.82 -0.47 -0.26; Ga 1.28 -0.63 1.38; O 2.58 -0.72 0.05; Zn -0.87 1.45 2.09; Zn -0.06 -2.76 -0.33; O 1.00 0.86 2.48; O 0.40 -2.26 1.62; O -2.18 -0.08 1.83; O 1.27 -2.33 -1.69; O -2.02 -2.41 -0.28; Zn -1.21 -1.69 2.55; O -0.23 3.06 1.25; O -2.59 -0.16 -2.16; O 1.67 0.64 -2.96"}, "cell's_gap_eV": {"r²SCAN": 1.38, "HSE06": 2.57, "DD-PBE0": 3.63, "HISS": 3.46, "HSE06, relaxed": 2.59}, "calculated_static_permittivity_in_the_correction": 11.1, "charges": [{"charge": "+1", "starting_structures": "24", "it_is": "a fluoride ion", "its_anions": [{"atom": "F", "its_metals_(and_how_many_O_each_has)": "Zn at 1.92 Å (3 O), Zn at 1.97 Å (3 O)", "Bader_charge_e": -0.79}], "from_the_chosen_site_Å": 0.71, "film's_change": {"furthest_move": "Ga by 0.45 Å"}, "atoms_within_3.5_Å_xyz": "F 0.00 0.00 0.00; Zn 1.47 -0.78 -0.97; Zn -1.75 -0.88 0.20; O -1.85 -0.47 2.19; Zn -0.61 1.04 2.65; O -2.40 -0.52 -1.68; O 2.74 -1.06 0.59; Ga 1.86 -1.21 2.19; O 1.95 0.30 -2.42; O 0.09 2.62 1.80; Zn 0.59 1.68 -2.65; Zn 0.21 -3.19 0.17; O 1.25 0.36 2.95; O -1.71 -2.80 0.23; Zn -2.67 1.51 -1.21; O 1.54 -2.71 -1.15; O -2.77 1.74 0.77; O 0.67 -2.60 2.09; O -1.19 2.40 -2.17", "its_own_atoms'_wavenumbers_cm⁻¹": [442, 267, 115], "formation_energy_eV": {"r²SCAN": -1.55, "HSE06": -1.29, "DD-PBE0": -0.88, "HISS": -1.02, "HSE06, relaxed": -1.28}, "of_which_the_images'_correction_in_r²SCAN_eV": 0.14, "to_add_for_a_free_energy_eV": {"against": "1 bar of F₂ and 0.2 bar of O₂", "250 °C": -0.11, "400 °C": -0.14}}, {"charge": "−1", "starting_structures": "43, of which 29 shared their charge with a band, or had no bond to hold it", "it_is": "a fluoride ion, with two electrons trapped near it", "its_anions": [{"atom": "F", "its_metals_(and_how_many_O_each_has)": "Zn at 1.98 Å (2 O), Zn at 2.05 Å (3 O)", "Bader_charge_e": -0.8}], "trapped_electrons": {"of_the_highest_filled_level": "Ga with 3 O has 20% (and gains 0.69 e), Zn with 2 O has 14% (and gains 0.28 e)", "closest_of_those_metals": "Ga–Zn at 2.52 Å, against 4.11 in the perfect film"}, "from_the_chosen_site_Å": 0.38, "film's_change": {"furthest_move": "O by 1.19 Å", "move_over_0.5_Å": "2 O, 1 Ga and 3 Zn", "bonds_broken": "1 Ga–O and 5 Zn–O", "bonds_made": "4 Zn–O"}, "atoms_within_3.5_Å_xyz": "F 0.00 0.00 0.00; Zn 0.83 -0.76 -1.62; Zn -1.97 -0.56 0.04; Ga 1.70 -0.86 1.92; O -1.92 -0.17 1.96; O 2.68 -0.75 0.42; Zn 0.08 -2.85 0.04; Zn -0.76 1.36 2.45; O 0.53 -2.29 1.97; O 1.09 0.66 2.79; O -1.84 -2.50 0.01; O -2.54 -0.16 -1.86; O 1.80 0.56 -2.62; O 1.54 -2.58 -1.24; O 0.04 2.94 1.59; Ga -1.19 -0.79 -3.13; Zn 0.47 1.98 -2.80", "its_own_atoms'_wavenumbers_cm⁻¹": [363, 276, 119], "trapped_electrons'_Kohn–Sham_level_from_the_conduction_edge_eV": {"r²SCAN": 0.0, "HSE06": -0.59, "DD-PBE0": -1.5, "HISS": -1.04, "HSE06, relaxed": -0.7}, "formation_energy_eV": {"r²SCAN": 0.59, "HSE06": 0.48, "DD-PBE0": 0.11, "HISS": 0.43, "HSE06, relaxed": 0.46}, "of_which_the_images'_correction_in_r²SCAN_eV": 0.11, "to_add_for_a_free_energy_eV": {"against": "1 bar of F₂ and 0.2 bar of O₂"}}], "between_the_charges'_forms_in_r²SCAN_Å": {"+1 and −1": 0.4}, "levels_from_the_conduction_edge_eV": {"(+1/−1)": {"r²SCAN": 1.07, "HSE06": 0.89, "DD-PBE0": 0.49, "HISS": 0.73, "HSE06, relaxed": 0.87}}, "stablest_of_these_charges_at_the_conduction_edge,_before_any_hop": {"r²SCAN": "+1", "HSE06": "+1", "DD-PBE0": "+1", "HISS": "+1", "HSE06, relaxed": "+1"}, "those_methods_agree_on_it": true, "formation_energy_of_this_site's_bare_vacancy,_before_any_settling_elsewhere,_by_charge_eV": {"+2": {"r²SCAN": 3.04, "HSE06": 3.42, "DD-PBE0": 4.35, "HISS": 4.37, "HSE06, relaxed": 3.44}, "0": {"r²SCAN": 2.86, "HSE06": 2.72, "DD-PBE0": 2.8, "HISS": 3.1, "HSE06, relaxed": 2.71}}, "energy_of_filling_it_from_½F₂,_with_electrons_at_the_conduction_edge_eV": {"from charge 0 to +1": {"r²SCAN": -4.4, "HSE06": -4.01, "DD-PBE0": -3.67, "HISS": -4.12, "HSE06, relaxed": -3.99}, "from charge +2 to +1": {"r²SCAN": -4.58, "HSE06": -4.72, "DD-PBE0": -5.23, "HISS": -5.39, "HSE06, relaxed": -4.72}}, "if_it_parts_into_that_vacancy_and_a_distant_ion": {"added_ions_compared_in_this_cell": 2, "formation_energy_of_the_lowest_at_−1_eV": {"r²SCAN": -3.19, "HSE06": -3.19, "DD-PBE0": -3.7, "HISS": -3.81, "HSE06, relaxed": -3.2}, "its_sum_with_the_neutral_vacancy's_eV": {"r²SCAN": -0.33, "HSE06": -0.48, "DD-PBE0": -0.9, "HISS": -0.71, "HSE06, relaxed": -0.49}, "that_sum_over_the_searched_form_at_−1_eV": {"r²SCAN": -0.92, "HSE06": -0.96, "DD-PBE0": -1.01, "HISS": -1.15, "HSE06, relaxed": -0.95}, "level_(+1/−1)_with_that_sum,_from_the_conduction_edge_eV": {"r²SCAN": 0.61, "HSE06": 0.41, "DD-PBE0": -0.01, "HISS": 0.15, "HSE06, relaxed": 0.4}}, "notes": ["At charge −1, in r²SCAN, the highest filled level lies over the conduction edge or within 0.3 eV of it, so in a larger cell the band may take its electrons.", "In r²SCAN, HSE06, DD-PBE0, HISS and relaxed HSE06 it's a shallow donor here, unless the ion can leave its site behind, and this form at −1 is at most metastable."], "note_on_the_runs": "A run of rough relaxations has up to four, with the time of all and the steps of the longest.", "run_times": ["rough r²SCAN relaxations of a search, in our DFT code, 36 runs (150 atoms): 58 to 1,411 s each on 4 vCPUs (AMD EPYC, Intel Xeon).", "relaxations with a learned potential, and not DFT (150 atoms): 5 s on one shared H100.", "r²SCAN relaxation and single point, in our DFT code, 3 runs (150 atoms): 184 to 641 s each on 8 vCPUs (AMD EPYC, Intel Xeon).", "single points in HSE06, DD-PBE0, HISS, with the search for lower states, in our DFT code, 3 runs (150 atoms): 46 to 67 s each on one H100.", "HSE06 relaxation and single point, in our DFT code, 3 runs (150 atoms): 18 to 22 s each on one H100.", "r²SCAN force constants by finite differences, in our DFT code, 3 runs (150 atoms): 116 to 286 s each on 8 vCPUs (AMD EPYC, Intel Xeon).", "the molecule F₂ in each method, with its modes, in our DFT code (2 atoms): 238 s on 8 vCPUs (AMD EPYC 9755).", "the molecule O₂ in each method, in our DFT code (2 atoms): 270 s on 8 vCPUs (AMD EPYC).", "single points in r²SCAN, HSE06, DD-PBE0, HISS, with the search for lower states, in our DFT code (150 atoms): 99 s on one H100.", "single points in HSE06, with the search for lower states, in our DFT code (150 atoms): 33 s on one H100."]}